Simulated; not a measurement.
{"formula": "Al4SiC4", "space_group": "P6_3mc", "property": "spin–orbit splittings at the band edges", "method": {"name": "r²SCAN with spin–orbit coupling", "program": "dft", "known_error": "In our tests on 11 semiconductors with no atom heavier than tellurium, r²SCAN's split-off energies were typically 5% under the measured ones (in Carrier and Wei, arXiv:cond-mat/0403409), while its gaps are usually too narrow, and its spin splittings have had only one test against measurement (Sakano et al., arXiv:1205.3005)."}, "notes": ["The bands, and so the gap, were made self-consistent with spin–orbit coupling, with no atom moved.", "The remaining notes are on the crystal's structure and ground state.", "The gap in r²SCAN is typically 20 to 30% too narrow, by our tests."], "caution": "The crystal's structure or ground state is in some doubt; see the notes after the results.", "structure": {"cell": {"a": 3.276, "c": 21.687}, "sites": [["Al", "2a", 0, 0, 0], ["Al", "2b", "1/3", "2/3", 0.0849], ["Al", "2b", "1/3", "2/3", 0.3035], ["Al", "2b", "1/3", "2/3", 0.8956], ["Si", "2a", 0, 0, 0.1858], ["C", "2a", 0, 0, 0.1], ["C", "2a", 0, 0, 0.3488], ["C", "2b", "1/3", "2/3", 0.2132], ["C", "2b", "1/3", "2/3", 0.9836]], "relaxed_in": "r²SCAN", "starting_structure": "a measured one from the Crystallography Open Database"}, "values": {"r²SCAN_gap_without_the_coupling_eV": 1.47, "r²SCAN_gap_with_the_coupling_eV": 1.47, "valence_top_at": "Γ", "conduction_bottom_at": "M", "valence_spin_splitting_meV": 0, "valence_spin_splitting_coefficient_α_eV_Å": "under 0.05", "conduction_spin_splitting_meV": 0, "conduction_spin_splitting_coefficient_α_eV_Å": "under 0.05"}, "measured": ["The measured band gap is about 2.5 eV, an indirect gap, at an unstated temperature, by spectroscopic ellipsometry, on a polycrystal, taken here to be of the form with space group P6_3mc (Pedesseau et al., arXiv:1507.06735, 2015).", "A measured gap includes the effects of vibrations and of spin–orbit coupling, which usually narrow it, and an optical one is lower again by the exciton's binding. Where the gap is indirect, a value that isn't said to be direct or indirect may be the lowest direct gap.", "Measured: band gap 2.5 eV (hexagonal wurtzite-type Al4SiC4, phase modulated spectroscopic ellipsometry).", "Measured: band gap 2.4 eV (hexagonal, single crystal, UV-Vis-NIR transmittance)."], "ground_state": {"method": "r²SCAN", "program": "dft", "energy_above_hull_meV_per_atom": 51, "magnetic_order": "none"}, "notes_on_the_results": {"notes": ["Without the coupling, neither edge is a threefold level that lies clear of the other bands, so no split-off energy is given.", "Spins at the valence edge: the band's two branches lie within 1 meV of each other. Near Γ they have no splitting that is linear in k, or one with a coefficient under 0.05 eV Å.", "Spins at the conduction edge: the band's two branches lie within 1 meV of each other. Near M they have no splitting that is linear in k, or one with a coefficient under 0.05 eV Å.", "The remaining notes are on the crystal's structure and ground state.", "Learned potentials relaxed some other structures of this formula and put them higher, and DFT didn't calculate them, so one may still be lower."]}, "run_times": {"this_property": ["r²SCAN+SOC single point with band energies (18 atoms, 98 k-points, with a search for the band edges): 2.2 min on 16 vCPUs (AMD EPYC)."]}}